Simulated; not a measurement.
{"series": "CH3OH* + F* → CH3O* + HF* on Ir(211)", "what_changes": "the layer that covers the face", "about": "These values are gathered from the members' own records, and the series may have further members that aren't given here. A pair of members is compared in the methods that have both. The methods disagree on it if two put it in opposite orders, each by more than any stated margin, and it's otherwise too close to tell if one is within that margin. Signs are counted likewise. A percentage is null where the mean size is within the margin. Agreement between methods doesn't show that they're right.", "quantities": [{"quantity": "the top above the reactants, in eV", "methods_and_checks": ["Plane-wave PAW DFT. rev-vdW-DF2 made the structures and vibrations, from starts that learned potentials proposed, and r²SCAN+rVV10, optB88-vdW and RPBE are single points on those structures. optB88-vdW is close kin to rev-vdW-DF2, so their agreement shows little. RPBE has no dispersion, so it binds large fragments too weakly, to the slab and to each other. A star marks what is adsorbed. Energies are electronic, with no zero-point energy unless they say so. PET-MAD ran with D3 dispersion. A covered cell keeps its whole layer, and no barrier to getting through that is counted. Against 15 barriers of small molecules on Ru, Rh, Ir and NiAl, derived from measurements (three are those of functionals that match molecular beams, one of them RPBE), the mean absolute error was 0.41 eV (46% of the mean size) in rev-vdW-DF2, 0.50 (55%) in r²SCAN+rVV10, 0.35 (39%) in optB88-vdW and 0.16 (18%) in RPBE. On average rev-vdW-DF2 put the 7 from the gas 0.56 eV (77%) too low, the 5 splittings on the surface 0.29 eV (31%) too low and the 3 recombinations 0.28 eV (22%) too high. In rev-vdW-DF2, 29 differences between them of over 0.2 eV (0.87 on average) were 58% off, and 86% had the right sign. So rev-vdW-DF2 missed our pass mark (0.2 eV and 25%, with differences under 50% off and 85% right in sign). RPBE met it. Trends between faces are barely tested. No measured case had a halogen, a precursor or a large ligand, or was on Mo or a silicide. That check is of clean faces. Among spectators only two values were checked, water's binding among O on Ru and CO's barrier to burning among O on Rh (with 0.44 of a layer, against the measured 0.5), and the mean absolute error was 0.18 eV (20% of the mean size) in rev-vdW-DF2, 0.33 (37%) in r²SCAN+rVV10, 0.18 (21%) in optB88-vdW and 0.27 (30%) in RPBE. These are too few for a pass."], "members": [{"member": "none", "note": "The saddle's mode hardly changes the reacting O–H or H–F distance, so it's mainly another motion, such as a turn, a slide or an approach to the slab.", "rev-vdW-DF2": 0.23, "r²SCAN+rVV10": 0.29, "optB88-vdW": 0.23, "RPBE": 0.23}, {"member": "F*, 14 in the cell, or 12.8 a nm²", "note": "Its own record lists doubts. ", "rev-vdW-DF2": 0.64, "r²SCAN+rVV10": 0.01, "optB88-vdW": 0.62, "RPBE": 1.09}], "agreement": {"margin": 0.05, "all methods but RPBE": {"on_each_member's_sign": {"agree": 1, "disagree": 0, "too_close_to_tell": 1}, "on_each_pair's_order": {"agree": 0, "disagree": 1}}, "all methods": {"on_each_member's_sign": {"agree": 1, "disagree": 0, "too_close_to_tell": 1}, "on_each_pair's_order": {"agree": 0, "disagree": 1}}, "r²SCAN+rVV10 against rev-vdW-DF2": {"on_each_member's_sign": {"agree": 1, "disagree": 0, "too_close_to_tell": 1}, "on_each_pair's_order": {"agree": 0, "disagree": 1}, "mean_difference": -0.285, "mean_absolute_difference_as_percent_of_the_mean_size": 79.3, "mean_absolute_difference_in_changes_between_members_as_percent_of_their_mean_size": 168.3}, "optB88-vdW against rev-vdW-DF2": {"on_each_member's_sign": {"agree": 2, "disagree": 0}, "on_each_pair's_order": {"agree": 1, "disagree": 0}, "mean_difference": -0.01, "mean_absolute_difference_as_percent_of_the_mean_size": 2.3, "mean_absolute_difference_in_changes_between_members_as_percent_of_their_mean_size": 4.9}, "RPBE against rev-vdW-DF2": {"on_each_member's_sign": {"agree": 2, "disagree": 0}, "on_each_pair's_order": {"agree": 1, "disagree": 0}, "mean_difference": 0.225, "mean_absolute_difference_as_percent_of_the_mean_size": 51.7, "mean_absolute_difference_in_changes_between_members_as_percent_of_their_mean_size": 109.8}}}]}